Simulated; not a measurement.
{"formula": "MgNbCo2", "space_group": "P4/mmm", "property": "optical response and colour of a metal", "method": {"name": "r²SCAN", "program": "dft", "known_error": "In our tests on 21 metals, its reflectance near 633 nm missed the measured one by 4 percentage points in the median, but by 19 to 28 in copper, TiN and AuAl₂, and in an earlier test by 38 in VN."}, "notes": ["The spectrum is that of independent particles, without local fields or spin–orbit coupling. The free electrons' damping isn't calculated, but taken as 0.1 eV. The transitions between bands are smeared by 0.1 eV, and their lifetimes, which would smooth peaks and dips, are left out.", "A reflectance is a flat surface's at normal incidence, and the colour is that of its mirror reflection in daylight. They and ε are means over polarisations. The film is free-standing and has that mean ε, and the sunlight is AM1.5G. The sphere is far smaller than the wavelength, and a value for a range is a mean over photon energy. The dip is the lowest clear local minimum from 390 to 750 nm, and its place is only rough.", "These are the figures of the magnetic order that is given, and can change much with that order. The plasma energy and colour can be far off if the moments are false.", "The lowest plasmon is taken as the first energy at which ε₁ rises through zero with an ε₂ under 2, or under 5 if that zero is sharp. The strongest peak of energy loss can lie far higher. Over 8 eV ε₁ often grazes zero, so the plasmon can be many eV wide, and another zero could have counted. Its energy hasn't been tested against measurement.", "The remaining notes are on the crystal's structure and ground state.", "r²SCAN puts the magnetic metals Cr, Fe and Co too low in energy beside many of their compounds, so one that has been made can seem unstable, most of all where that element is among its competing phases.", "r²SCAN can give a metal moments that are too large, or that the real one lacks, and can choose the wrong order."], "values": {"unscreened_plasma_energy_of_free_electrons_eV": 3.34, "least_unscreened_plasma_energy_over_polarisations_eV": 1.94, "polarisation_of_plasmon_and_onset": "across c", "lowest_plasmon_eV": 14.35, "interband_onset_eV": null, "reflectance_percent": {"450 nm": 51, "550 nm": 50, "633 nm": 54, "650 nm": 53}, "permittivity_at_633_nm": {"ε1": 9.9, "ε2": 27}, "dip_in_reflectance": {"wavelength_nm": 520, "reflectance_percent": 49}, "interband_ε2": {"0.5 eV": 22, "0.75 eV": 27, "1 eV": 27, "1.25 eV": 18, "1.5 eV": 19, "2 eV": 27, "3 eV": 21, "5 eV": 10}, "colour_CIELAB": {"L*": 77, "a*": 4, "b*": 0, "C*": 4}, "sunlight_absorbed_by_an_opaque_piece_percent": 47, "daylight_through_a_10_nm_film_percent": 20, "width_of_hyperbolic_range_eV": 0.0, "absorption_of_a_small_sphere_in_water_um2_per_um3": {"400 to 700 nm": 10, "700 to 1350 nm": 4.6}, "mean_interband_ε2_from_800_to_2500_nm": 23}, "structure": {"cell": {"a": 3.063, "c": 6.264}, "sites": [["Mg", "1a", 0, 0, 0], ["Nb", "1b", 0, 0, 0.5], ["Co", "2h", 0.5, 0.5, 0.2787]], "relaxed_in": "r²SCAN", "starting_structure": "a calculated one from the Alexandria database"}, "ground_state": {"method": "r²SCAN", "program": "dft", "energy_above_hull_meV_per_atom": 32, "magnetic_order": "antiferromagnetic"}, "notes_on_the_results": {"notes": ["The free electrons' plasma energy is 3.34 eV (3.8 across c and 1.9 along c). The plasmon is given for light polarised across c, where the crystal conducts best. That polarisation's ε₁ first rises through zero at 0.75 eV, but with an ε₂ of 25 that is too damped to count as a plasmon. The lowest zero that is sharp, or has little loss, is the plasmon at 14.35 eV.", "Up to 8 eV, the mean ε₂ of the transitions between bands has a local peak of 26 at 2.0 eV. For light polarised across c, the ε₂ of the transitions between bands is already over 1 at 0.3 eV, the lowest energy that is looked at, so no onset is given. A clear window, in which it stays under 1 just above the plasmon, is looked for only where the plasmon lies under 5 eV.", "At 633 nm, depending on the polarisation, it reflects 55% across c and 52% along c, a contrast of 3 points.", "Between 0.5 and 5 eV, a small sphere of it in water absorbs with its most prominent peak at 1.16 eV, where its cross-section for each volume is 5.4 μm² per μm³ and ε is 4.3 + 17i for the polarisation that absorbs most. By 5 eV that cross-section has risen further, to 51. The sphere's plasmon needs ε₁ near −3.5 and a small ε₂.", "From 0.41 eV to 0.74 eV, ε₁ is negative for one polarisation and positive for another, and that is the widest of several such stretches. But to count as hyperbolic it has to be larger in size than ε₂ in both, and no such range is 0.05 eV wide. Within that stretch it comes nearest at 0.60 eV, where ε is −18 + 23i across c and 21 + 35i along c.", "The remaining notes are on the crystal's structure and ground state.", "Another structure of this formula, one built by analogy with a form of NbCo₂Zn, in space group Fm-3m, lies 20 meV per atom below the crystal."]}, "run_times": {"this_property": ["r²SCAN single point with independent-particle optics (8 atoms, 768 k-points, 192-point k-mesh for the optics, 125 bands, k·p interpolation between the k-points, spin-polarised): 3.5 min on 4 vCPUs (Intel Xeon)."]}}